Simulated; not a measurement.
{"formula": "FeHfF6", "space_group": "Immm", "property": "electric field gradients and quadrupole couplings", "method": {"name": "r²SCAN+U (U = 2.5 eV on Fe)", "program": "dft", "known_error": "In our tests on 74 crystals, none a known magnet or with a U, 83 quadrupole couplings lay typically 10% from the measured ones, but small ones can be far off, and in four salts with nearly degenerate d orbitals Fe's Mössbauer splittings were mostly 1.6 to 3 times too large."}, "notes": ["The gradients are for atoms at rest. Vzz is the tensor's principal value of largest size. A coupling is the size of eQVzz/h, for the isotope's tabulated quadrupole moment Q (Stone, IAEA, INDC(NDS)-0833, 2021). A site's number counts its element's sites in the structure's order.", "Spin–orbit coupling is left out, which can move the gradients at and beside Hf. In our tests it moved some heavy elements' by next to nothing, and Bi's in Bi₂Se₃ by over half.", "The gradients are those of the magnetic state, whose order, uneven filling of the orbitals or slight distortion can give a site a gradient or an asymmetry that the structure's symmetry forbids. Where it makes a site's atoms differ, the largest is given. An NQR line leaves out the hyperfine field of that order, which would split it.", "The remaining notes are on the crystal's structure and ground state.", "In our tests on five chlorides and bromides, the gap in r²SCAN with a U was up to 1.5 eV too narrow. We have tested no fluoride, whose gap may be several eV too narrow.", "r²SCAN+U can choose the wrong magnetic order, or give one to a crystal that really has none.", "With a U, an order of the d orbitals can distort a crystal far more than it really does."], "caution": "The crystal's structure or ground state is in some doubt; see the notes after the results.", "values": {"sites": {"Fe": {"Vzz_1e21_V_per_m2": 21.0, "asymmetry": 0.05}, "Hf": {"Vzz_1e21_V_per_m2": -3.33, "asymmetry": 0.01, "Vzz_axis": "along c (towards a neighbouring F)", "isotope": "177Hf", "quadrupole_coupling_size_MHz": 271, "highest_NQR_line_MHz": 58.1}, "F1": {"Vzz_1e21_V_per_m2": 7.0, "asymmetry": 0.1}, "F2": {"Vzz_1e21_V_per_m2": 7.43, "asymmetry": 0.07}}}, "structure": {"cell": {"a": 5.663, "b": 5.811, "c": 8.168}, "sites": [["Fe", "2a", 0, 0, 0], ["Hf", "2c", 0.5, 0.5, 0], ["F", "4i", 0, 0, 0.2558], ["F", "8n", 0.2501, 0.2562, 0]], "relaxed_in": "r²SCAN+U (U = 2.5 eV on Fe)", "starting_structure": "a calculated one from the Materials Cloud three-dimensional crystals database, as copied in the data set Massive Atomic Diversity"}, "ground_state": {"method": "r²SCAN+U", "program": "dft", "energy_above_hull_meV_per_atom": 17, "magnetic_order": "antiferromagnetic"}, "notes_on_the_results": {"notes": ["The remaining notes are on the crystal's structure and ground state.", "The crystal's relaxation began in space group Fm-3m with 8 atoms in the primitive cell, and didn't keep that symmetry.", "The electrons with a U may settle in several states, and this is the lowest that a search found in this cell."]}, "run_times": {"this_property": ["r²SCAN+U single point with electric field gradients (16 atoms, 192 k-points, spin-polarised): 26 s on 16 vCPUs (AMD EPYC)."]}}